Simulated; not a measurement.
{"material": "amorphous SiO₂/largely crystalline HfO₂ with an oxide layer of Pa, at 3.6×10¹⁴ cations/cm²", "family": "thinner and thicker dipole layers between amorphous silica and largely crystalline hafnia", "design": {"dopant": "Pa", "codopant": null, "share": 50, "cations": 4}, "added_cations_1e14_per_cm2": {"Pa": 3.63}, "method": "Learned potentials made this structure. NEP89 quenched the two films, and PET-MAD relaxed them, and then, with every mass set to 25 u, melted the middle of the stack at 5000 K, held it at 3200 K for 4.5 ps, cooled it to 1400 K in 9 ps and then to 100 K, and relaxed it. r²SCAN at 500 eV (PAW, Γ point, dipole correction) then relaxed it for up to 12 steps, towards 0.12 eV/Å. Atoms tagged 0 stayed where the potentials put them, and those tagged 2 moved as one body. The undoped stacks' and crystalline oxides' values were calculated beforehand in the DFT code, with the same PAW files. A threshold shift is the vacuum step of a blank, which is the same stack with a layer of HfO₂, less this stack's. The blank's layer has as many cations as this one. What HSE06 adds to the blank is taken from a blank with eight. No cell was tested for whether bonds still join the silica to the hafnia.", "check_against_measurements": "At this dose the method failed its check. With La, Al and Y, mean shifts from the blank were 0.165 V off, where predicting no shift gives 0.166, though the three came out in the measured order. From the stack with no layer, which wasn't the check's zero, they were 0.05 V off. The measured values were interpolated or scaled from other doses, and the other elements and quantities are unchecked at this one. No measured shift was compared for Pa.", "limits": "There is no silicon channel, gate metal or fixed charge, and the layer was put at the interface by hand. The potentials have no explicit long-range electrostatics. PET-MAD's energies favour large dipoles more than r²SCAN's do, so it probably exaggerates differences between layers. The slab's free faces can set its gap. The melt's height is fixed by an assumed volume for each oxide, which the added thickness mostly repeats.", "note": "This is one small glass. Its step scatters from glass to glass by 0.6 to 1.2 V, depending on the layer, so only the mean of many is a prediction. A state's shares are as the DFT code divides it among the atoms, and another division would give other shares.", "zero_of_the_shifts": "The blank only adds HfO₂ to HfO₂, which should shift nothing, yet its vacuum step lies 0.21 ± 0.05 V from that of the stack with no layer, for an unknown cause. So the zero of these shifts is unsure by about that much, and those from the blank were mostly more negative than the measured ones.", "threshold_shift_of_all_cells_V": {"mean": -0.233, "standard_error": 0.067, "cells": 126, "mean_from_the_stack_with_no_layer": -0.027}, "r2SCAN": {"vacuum_step_hafnia_less_silica_eV": -0.71, "slab_gap_eV": 2.599, "highest_filled_state_shares": {"Si": 0.02, "O": 0.94, "Hf": 0.03, "Pa": 0.01}, "lowest_empty_state_shares": {"Si": 0.0, "O": 0.11, "Hf": 0.0, "Pa": 0.89}, "threshold_shift_V": -0.892, "largest_force_left_eV_per_angstrom": 0.098, "dopants": {"Pa": {"effective_coordination_number": 5.38, "oxygen_bond_angstrom": 2.162, "share_of_its_oxygens_on_Si": 0.35, "share_of_its_oxygens_on_Hf": 0.59}}, "Si_O_Si_bridges": 43, "oxygens_on_one_Si": 10, "O_O_bonds": 0}, "structure_from_the_learned_potentials": {"cell_angstrom": [10.5, 10.5, 28.0], "elements": "Si Si O O Si O O Si O Si Si Si O O O O Si Si O O O O Si O O O O O Si O Si O O O O O Si O Si O Si O O O O O O O O O Si O Si Si Si Si O Si O O O O O Si Si O O O O O O Si O O O O O O Hf O O O O O Hf O O Hf O Hf O O Hf O O O Hf Hf O Hf Hf O O Hf O O O O Hf Hf O Hf Hf Hf O O O O Hf O O O O O O O Hf O Hf Hf O O Hf O O O O Hf Hf Hf O Hf O O Pa O O O O O Pa O Pa O Pa O O O", "tags": "10011110111001011101001010100101101010011100011111101000111000010011101011221221211222222111112112122221121222212121111222111111212221212121112211111111111111", "positions_angstrom": [[6.972, 4.159, 13.728], [10.06, 7.42, 6.293], [2.42, 7.739, 7.432], [3.72, 7.708, 9.545], [8.794, 1.76, 15.65], [0.643, 3.752, 9.29], [6.968, 5.835, 10.266], [6.4, 3.985, 6.84], [5.116, 9.717, 10.166], [2.87, 2.378, 11.441], [0.666, 7.354, 13.996], [7.18, 6.887, 5.987], [9.618, 8.591, 7.345], [4.508, 2.22, 11.51], [2.889, 2.609, 8.356], [1.075, 9.253, 10.054], [1.146, 4.737, 10.527], [6.496, 4.478, 9.492], [6.654, 5.325, 5.897], [7.382, 1.009, 15.569], [2.307, 5.9, 5.636], [6.117, 7.909, 5.256], [6.612, 6.441, 11.724], [0.992, 3.598, 6.83], [4.81, 4.478, 9.638], [8.722, 7.001, 5.428], [1.381, 6.422, 10.571], [6.251, 1.048, 8.404], [8.091, 9.01, 7.71], [7.87, 7.133, 12.456], [3.432, 8.661, 8.282], [2.542, 3.91, 10.904], [2.199, 1.166, 10.525], [0.709, 1.144, 8.277], [6.865, 3.248, 10.445], [4.889, 4.062, 7.409], [8.212, 6.697, 14.003], [2.571, 5.163, 8.11], [4.986, 8.916, 5.882], [3.004, 8.638, 11.652], [1.642, 0.16, 9.342], [0.707, 8.088, 12.527], [0.806, 8.001, 5.389], [0.138, 6.085, 7.054], [6.625, 2.439, 6.259], [4.798, 10.23, 16.794], [6.782, 0.842, 11.046], [6.095, 5.278, 12.804], [9.228, 2.557, 14.287], [8.423, 5.004, 13.828], [4.385, 8.423, 10.83], [2.778, 10.134, 8.275], [1.533, 8.026, 11.133], [1.266, 2.675, 8.165], [3.678, 4.028, 8.476], [6.469, 0.862, 6.779], [5.438, 7.526, 11.621], [6.158, 2.267, 11.513], [2.821, 5.94, 17.031], [7.447, 4.266, 8.039], [7.717, 10.283, 6.723], [4.834, 8.659, 7.488], [3.55, 8.438, 5.195], [6.467, 0.015, 9.687], [1.484, 5.181, 6.884], [7.299, 7.582, 7.473], [2.154, 2.338, 12.919], [7.668, 9.504, 9.22], [1.528, 8.029, 15.186], [5.354, 0.035, 5.854], [3.774, 7.424, 13.861], [2.321, 7.546, 5.817], [2.618, 0.68, 18.976], [6.344, 4.139, 15.199], [3.679, 4.153, 22.754], [6.124, 7.648, 22.802], [10.367, 7.555, 19.01], [6.444, 5.896, 20.99], [7.561, 0.648, 21.27], [0.004, 9.118, 17.178], [3.723, 5.893, 20.793], [3.799, 4.232, 14.175], [3.253, 2.959, 16.978], [8.978, 9.395, 20.793], [7.562, 4.147, 21.276], [8.932, 7.648, 22.75], [3.678, 0.649, 22.745], [2.312, 7.645, 21.271], [6.119, 0.643, 22.794], [1.464, 4.197, 17.497], [7.868, 0.726, 18.982], [2.662, 4.231, 19.151], [9.129, 9.29, 18.666], [7.951, 5.842, 17.205], [8.926, 0.65, 22.746], [10.007, 0.843, 16.088], [1.278, 7.544, 17.469], [10.226, 5.896, 22.379], [7.812, 7.572, 19.122], [2.313, 4.147, 21.276], [4.977, 9.394, 22.373], [6.443, 2.398, 20.987], [1.198, 9.396, 20.992], [6.744, 4.107, 17.45], [10.443, 4.197, 19.015], [6.123, 4.143, 22.805], [8.52, 2.843, 16.937], [8.971, 2.401, 20.793], [4.975, 5.894, 22.381], [2.309, 0.648, 21.274], [3.722, 2.404, 20.795], [9.299, 5.847, 18.712], [7.564, 7.645, 21.275], [4.185, 2.413, 18.73], [1.194, 5.895, 20.984], [1.356, 3.536, 15.392], [5.427, 5.68, 17.052], [5.22, 4.188, 18.964], [9.49, 2.367, 18.758], [8.93, 4.153, 22.751], [3.726, 9.393, 20.789], [1.192, 2.396, 20.984], [5.188, 0.616, 19.071], [2.59, 7.571, 19.13], [0.757, 2.355, 17.701], [10.328, 0.455, 18.984], [1.064, 0.376, 17.312], [5.144, 7.752, 18.617], [10.225, 9.395, 22.38], [4.044, 5.933, 18.686], [0.874, 7.644, 22.801], [0.868, 0.648, 22.803], [4.974, 2.396, 22.38], [5.717, 2.386, 17.271], [0.873, 4.144, 22.801], [7.896, 4.063, 19.144], [3.682, 7.647, 22.744], [3.956, 9.525, 18.67], [10.224, 2.396, 22.378], [6.698, 7.461, 17.249], [6.724, 2.754, 12.96], [6.563, 0.545, 17.349], [6.448, 9.394, 20.982], [8.972, 5.898, 20.793], [3.573, 9.345, 15.097], [4.937, 7.914, 16.006], [2.549, 9.226, 17.189], [2.24, 0.688, 15.546], [9.598, 7.338, 14.459], [0.232, 5.82, 17.107], [3.398, 2.328, 14.914], [1.128, 5.804, 13.807], [0.295, 3.866, 13.681], [7.618, 9.24, 17.202], [4.642, 6.018, 14.968], [4.36, 0.516, 14.128], [0.028, 4.399, 11.66], [6.985, 6.991, 14.992]]}, "structure_after_r2SCAN": {"cell_angstrom": [10.5, 10.5, 28.0], "elements": "Si Si O O Si O O Si O Si Si Si O O O O Si Si O O O O Si O O O O O Si O Si O O O O O Si O Si O Si O O O O O O O O O Si O Si Si Si Si O Si O O O O O Si Si O O O O O O Si O O O O O O Hf O O O O O Hf O O Hf O Hf O O Hf O O O Hf Hf O Hf Hf O O Hf O O O O Hf Hf O Hf Hf Hf O O O O Hf O O O O O O O Hf O Hf Hf O O Hf O O O O Hf Hf Hf O Hf O O Pa O O O O O Pa O Pa O Pa O O O", "tags": "10011110111001011101001010100101101010011100011111101000111000010011101011221221211222222111112112122221121222212121111222111111212221212121112211111111111111", "positions_angstrom": [[7.045, 4.046, 13.692], [10.06, 7.42, 6.293], [2.42, 7.739, 7.432], [3.713, 7.678, 9.524], [8.899, 1.451, 15.56], [0.638, 3.743, 9.28], [7.02, 5.762, 10.294], [6.4, 3.985, 6.84], [5.104, 9.673, 10.137], [2.879, 2.352, 11.4], [0.694, 7.214, 13.946], [7.18, 6.887, 5.987], [9.618, 8.591, 7.345], [4.51, 2.178, 11.505], [2.889, 2.609, 8.356], [1.108, 9.227, 10.059], [1.156, 4.707, 10.518], [6.501, 4.446, 9.492], [6.654, 5.325, 5.897], [7.495, 0.689, 15.446], [2.307, 5.9, 5.636], [6.117, 7.909, 5.256], [6.636, 6.366, 11.744], [0.992, 3.598, 6.83], [4.814, 4.48, 9.634], [8.722, 7.001, 5.428], [1.392, 6.378, 10.532], [6.251, 1.048, 8.404], [8.091, 9.01, 7.71], [7.891, 7.056, 12.487], [3.432, 8.661, 8.282], [2.567, 3.886, 10.862], [2.211, 1.147, 10.495], [0.709, 1.144, 8.277], [6.844, 3.169, 10.39], [4.889, 4.062, 7.409], [8.264, 6.568, 14.008], [2.571, 5.163, 8.11], [4.986, 8.916, 5.882], [3.035, 8.54, 11.67], [1.637, 0.146, 9.33], [0.713, 7.985, 12.498], [0.806, 8.001, 5.389], [0.138, 6.085, 7.054], [6.625, 2.439, 6.259], [4.938, 9.928, 16.671], [6.778, 0.774, 11.04], [6.138, 5.183, 12.813], [9.287, 2.376, 14.255], [8.502, 4.88, 13.768], [4.407, 8.36, 10.812], [2.778, 10.134, 8.275], [1.556, 7.97, 11.113], [1.266, 2.675, 8.165], [3.678, 4.028, 8.476], [6.469, 0.862, 6.779], [5.48, 7.464, 11.566], [6.162, 2.204, 11.482], [2.986, 5.604, 16.886], [7.447, 4.266, 8.039], [7.717, 10.283, 6.723], [4.834, 8.659, 7.488], [3.55, 8.438, 5.195], [6.454, -0.015, 9.67], [1.484, 5.181, 6.884], [7.299, 7.582, 7.473], [2.137, 2.276, 12.855], [7.671, 9.493, 9.214], [1.626, 7.849, 15.096], [5.354, 0.035, 5.854], [3.898, 7.159, 13.856], [2.321, 7.546, 5.817], [2.75, 0.356, 18.88], [6.474, 3.957, 15.173], [3.814, 3.81, 22.674], [6.26, 7.304, 22.722], [10.508, 7.236, 18.933], [6.579, 5.552, 20.91], [7.696, 0.304, 21.19], [0.122, 8.799, 17.103], [3.858, 5.549, 20.713], [3.938, 3.922, 14.173], [3.344, 2.594, 16.879], [9.113, 9.052, 20.713], [7.697, 3.803, 21.196], [9.067, 7.304, 22.67], [3.813, 0.305, 22.665], [2.448, 7.301, 21.191], [6.254, 0.3, 22.714], [1.574, 3.859, 17.409], [7.998, 0.408, 18.897], [2.797, 3.899, 19.044], [9.253, 8.973, 18.596], [8.083, 5.517, 17.142], [9.061, 0.306, 22.666], [10.118, 0.514, 15.948], [1.394, 7.235, 17.404], [10.361, 5.552, 22.299], [7.957, 7.237, 19.042], [2.448, 3.803, 21.196], [5.113, 9.05, 22.293], [6.578, 2.054, 20.907], [1.333, 9.053, 20.912], [6.866, 3.788, 17.398], [10.587, 3.871, 18.922], [6.258, 3.799, 22.725], [8.616, 2.49, 16.871], [9.107, 2.057, 20.713], [5.11, 5.551, 22.301], [2.444, 0.304, 21.194], [3.858, 2.06, 20.715], [9.439, 5.521, 18.64], [7.699, 7.302, 21.195], [4.307, 2.078, 18.643], [1.329, 5.552, 20.904], [1.428, 3.304, 15.287], [5.56, 5.382, 17.046], [5.347, 3.847, 18.901], [9.605, 2.044, 18.691], [9.065, 3.81, 22.671], [3.861, 9.05, 20.709], [1.328, 2.053, 20.904], [5.328, 0.277, 18.973], [2.712, 7.208, 19.034], [0.846, 2.028, 17.587], [10.456, 0.133, 18.89], [1.173, 0.06, 17.216], [5.271, 7.439, 18.598], [10.36, 9.051, 22.3], [4.166, 5.6, 18.627], [1.01, 7.3, 22.721], [1.004, 0.304, 22.723], [5.11, 2.052, 22.3], [5.835, 2.071, 17.183], [1.008, 3.8, 22.721], [8.044, 3.722, 19.064], [3.817, 7.303, 22.664], [4.102, 9.203, 18.605], [10.359, 2.053, 22.298], [6.824, 7.145, 17.224], [6.793, 2.663, 12.901], [6.706, 0.24, 17.254], [6.584, 9.051, 20.902], [9.107, 5.554, 20.713], [3.692, 9.053, 15.064], [4.934, 7.578, 16.041], [2.686, 8.912, 17.113], [2.335, 0.373, 15.449], [9.647, 7.221, 14.458], [0.371, 5.512, 17.024], [3.444, 2.025, 14.814], [1.102, 5.65, 13.766], [0.307, 3.711, 13.644], [7.724, 8.927, 17.146], [4.652, 5.726, 15.034], [4.389, 0.256, 14.018], [0.06, 4.318, 11.65], [7.052, 6.786, 15.027]]}, "run_times": ["melt and quench of 2 cells with the learned potential PET-MAD, 64 runs (158 atoms): 2,570 to 5,644 s each on 4 vCPUs (AMD EPYC, Intel Xeon).", "r²SCAN relaxation, 128 runs (158 atoms): 248 to 4,506 s each on 16 vCPUs (AMD EPYC, Intel Xeon).", "HSE06 single point, 4 runs (158 atoms): 393 to 903 s each on 16 vCPUs (AMD EPYC, Intel Xeon)."]}